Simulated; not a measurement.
{"formula": "Ca2Ni3RhSi4", "space_group": "P-4m2", "property": "relaxed structure and formation energy", "method": {"name": "r²SCAN", "program": "dft", "known_error": "On alloys and other crystals with few anions or none in our tests, it missed measured formation enthalpies by 0.05 eV per atom and volumes by 1.5% on average. Its competing phases and elements may have used any of our builds. Put on one zero, their energies agreed within 0.13 meV per atom in nine of ten, but about one magnetic run in fifty ended in another state."}, "notes": ["A learned potential took the relaxation's first steps, and DFT finished it. No distortion of lower symmetry was looked for, except any that an order of spins or orbitals brings, so the crystal may be unstable against one.", "The hull is built from a list of measured and predicted phases of these elements, in the same method. Most of those were relaxed by a learned potential and then loosely by DFT, which in a few left the potential's cell as it was.", "In our tests the cohesive energies of 22 transition metals missed by 0.4 eV per atom on average, and a compound carries its elements' errors in proportion.", "The states at the Fermi level are averaged over about 0.1 eV.", "A label such as Ni1 counts that element's sites, in the structure's order.", "The formation energy is relative to fcc Ca, ferromagnetic fcc Ni, fcc Rh and diamond Si.", "Our list of phases has no other structure of this formula, so none was compared."], "structure": {"cell": {"a": 3.931, "c": 9.839}, "sites": [["Ca", "2g", 0, 0.5, 0.2582], ["Ni", "1a", 0, 0, 0], ["Ni", "2g", 0, 0.5, 0.6264], ["Rh", "1b", 0.5, 0.5, 0], ["Si", "1c", 0.5, 0.5, 0.5], ["Si", "1d", 0, 0, 0.5], ["Si", "2g", 0, 0.5, 0.8658]], "relaxed_in": "r²SCAN", "before_relaxation": {"source": "a calculated one from the Alexandria database", "space_group": "P-4m2", "cell": {"a": 3.949, "c": 9.97}, "sites": [["Ca", "2g", 0, 0.5, 0.2585], ["Ni", "1a", 0, 0, 0], ["Ni", "2g", 0, 0.5, 0.6274], ["Rh", "1b", 0.5, 0.5, 0], ["Si", "1c", 0.5, 0.5, 0.5], ["Si", "1d", 0, 0, 0.5], ["Si", "2g", 0, 0.5, 0.8656]]}}, "values": {"formation_energy_eV_per_atom": -0.729, "energy_above_hull_meV_per_atom": 23, "cohesive_energy_eV_per_atom": 4.95, "band_gap_eV": 0.0, "states_at_fermi_level_per_eV_per_atom": 0.38, "unenhanced_sommerfeld_coefficient_mJ_per_K2_per_mol_of_atoms": 0.88, "density_g_per_cm3": 5.15, "volume_Å3_per_atom": 15.21, "magnetic_order": "none", "dimensions_of_bonding": 3, "is_polar": false, "nearest_neighbours_Å": {"Ni–Si": 2.33, "Rh–Si": 2.37, "Ca–Ni": 3.0}, "neighbours": {"Ca": "6 Ni (4 at 3.00 and 2 at 3.21 Å), 8 Si (4 at 3.04 and 4 at 3.09 Å) and 2 Rh at 3.21 Å", "Ni1": "4 Si at 2.37 Å, 4 Rh at 2.78 Å and 4 Ca at 3.21 Å", "Ni2": "5 Si (4 at 2.33 and 1 at 2.36 Å) and 4 Ca at 3.00 Å", "Rh": "4 Si at 2.37 Å, 4 Ni at 2.78 Å and 4 Ca at 3.21 Å", "Si1 and Si2": "4 Ni at 2.33 Å, 4 Si at 2.78 Å and 4 Ca at 3.09 Å [distorted cuboctahedron]", "Si3": "3 Ni (1 at 2.36 and 2 at 2.37 Å), 2 Rh at 2.37 Å and 4 Ca at 3.04 Å"}, "shortest_distances_of_other_pairs_Å": {"Ni–Ni": 3.73, "Ca–Ca": 3.93, "Rh–Rh": 3.93}, "lowest_mixture_of_other_formulas": [{"formula": "CaNi2Si2", "space_group": "I4/mmm", "share_of_atoms": 0.75, "formation_energy_eV_per_atom": -0.653, "structure_is_from": "the Materials Project"}, {"formula": "CaRh2Si2", "space_group": "I4/mmm", "share_of_atoms": 0.25, "formation_energy_eV_per_atom": -1.046, "structure_is_from": "the Materials Project"}], "energy_above_that_mixture_meV_per_atom": 23}, "notes_on_the_results": {"notes": ["No lower state came from starting with parallel or opposed spins."]}, "run_times": {"relaxation_and_ground_state": ["The learned potential PET-OMat, first guess at the structure, which DFT may not use (10 atoms): 9 s on 4 vCPUs (AMD EPYC).", "r²SCAN single point, 9 runs: from 11 s (10 atoms, 200 k-points, light settings) to 54 s (20 atoms, 100 k-points, spin-polarised, light settings) on 4 vCPUs (Intel Xeon), summing to 3.8 min.", "r²SCAN single point (20 atoms, 128 k-points, spin-polarised, light settings): 44 s on 16 vCPUs (Intel Xeon).", "r²SCAN relaxation (10 atoms, 256 k-points, 5 steps): 23 s on 4 vCPUs (Intel Xeon).", "r²SCAN relaxation (10 atoms, 588 k-points, 5 steps): 16 s on 16 vCPUs (Intel Xeon).", "r²SCAN single point with band energies (10 atoms, 294 k-points, bands at 156 k-points): 16 s on 16 vCPUs (Intel Xeon).", "Together these used 38 vCPU-minutes."]}}